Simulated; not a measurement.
{"molecule": "Hf(OMe)4(AsH3)", "what": "How (arsine)tetramethoxohafnium ionises, takes up an electron and breaks into ions, in the gas", "formula": "C4H15AsHfO4", "ligands": {"OMe": "methoxo", "AsH3": "arsine"}, "about": "Each species is calculated as one molecule in vacuum, in its lowest form found. Molecules are chosen to fill series, and some have never been made.", "series": ["The ions of M(OMe)4(AsH3), in the gas", "The ions of Hf(AsH3)X4, in the gas", "The ions of Hf(OMe)4L (L neutral), in the gas", "Ions by the loss of OMe from M(OMe)4(AsH3), in the gas", "Ions by the loss of X from Hf(AsH3)X4, in the gas", "Ions by the loss of OMe from Hf(OMe)4L (L neutral), in the gas", "Ions by the loss of AsH3 from M(OMe)4(AsH3), in the gas", "Ions by the loss of AsH3 from Hf(AsH3)X4, in the gas", "Ions by the loss of L from Hf(OMe)4L (L neutral), in the gas"], "method": {"program": "PySCF 2.15.1, with density fitting. Our own code converges most of its orbitals, by direct minimisation, moves the atoms, and does some of its sums in a faster order.", "structures": "Relaxed in ωB97X-D3(BJ) and def2-TZVP (def2-SVP on C and H past 12 atoms), with core potentials beyond Kr, and with diffuse s and p functions for an anion. Differences of its forces gave the harmonic vibrations. Hirshfeld's charges and spins rest on spherical, spin-restricted Hartree–Fock atoms in their ground configurations, with fractional fillings.", "search": "A neutral's shapes, conformers and spins were searched with the learned potential OrbMol-v2, and then with DFT. Each ion was relaxed in its likely spins, first in def2-SVP, from the neutral's structure, from forms that the potential proposed and, with up to 8 atoms, from stretched and bent ones. It's the lowest form that any start reached, even if its bonds changed. Other isomers weren't searched for, and may lie lower.", "energies": "Differences of single points on those structures, with all electrons and scalar relativity (X2C), in x2c-TZVPPall with diffuse s, p and d functions (on H, x2c-TZVPall with a diffuse s). Each electronic state is the lowest found in ωB97X-D3(BJ), and the other methods start from it. Open shells are unrestricted, and so is a singlet where that was found to lower it. The main method is ωB97M-V, whose VV10 term is added after convergence, and B2GP-PLYP is a double hybrid. Each species has the spin that is lowest in ωB97M-V, unless all three other functionals put another lower. PBE0, and r²SCAN more so, tend to spread a hole or an extra electron too widely, which makes such ions too stable. An anion counts only if it holds its electron, in ωB97M-V and at its own structure, since the energy of one that doesn't depends on the basis.", "shared_terms": "Every method's value includes the same spin–orbit shift, from two-component X2C with Boettger's screening, in a split-valence basis, with 30% exact and 70% non-collinear Slater exchange, whose spin part is scaled where a transition metal's spin would otherwise change. In tests that scaling itself lowered a state by up to 0.14 eV (2% of an ionisation energy), and which states had it isn't recorded. The shift can also miss much of a degenerate level's lowering, which matters most in small radicals of heavy metals. Adiabatic values and thresholds are for 0 K, with the same unscaled zero-point energies. Vertical ones have none. An affinity is positive where the anion lies below the neutral.", "neutrals_whose_search_was_refined_in_PBE0-D3(BJ)_in_dft": ["Hf(OMe)4(AsH3)", "OCH3", "Hf(OMe)4", "AsH3"]}, "checks_against_measurements": ["On 24 measured vertical ionisation energies of transition metals' compounds (d⁰ and d¹⁰ halides and oxides, metallocenes and two carbonyls), ωB97M-V is off by a mean of 0.22 eV (2.3%), which passes the limit of 5% that was set beforehand, as do its trends. It had no case like this one, so this counts as unchecked.", "On 23 measured adiabatic ionisation energies of transition metals' compounds (small oxides, carbonyls, Cp compounds and three monofluorides), ωB97M-V is off by a mean of 0.22 eV (2.9%), which passes the limit of 5% that was set beforehand, as do its trends. It had no case like this one, so this counts as unchecked.", "On 36 measured adiabatic electron affinities of transition metals' compounds (mostly oxides and carbonyls, with only two halides), ωB97M-V is off by a mean of 0.20 eV (9.8%), which passes the limit of 12% that was set beforehand, as do its trends. It had no case like this one, so this counts as unchecked.", "On 14 measured vertical detachment energies (two thirds of them of metal halides' closed-shell anions), ωB97M-V is off by a mean of 0.13 eV (2.7%), but that is too few to judge. It gave no value for 1 more. Its mean signed error is -2.0%, and its largest is 0.22 eV. Its differences between related molecules are 17% off, and 5 of the 5 that are clearly not zero have the right sign. The other methods' mean errors are PBE0-D3(BJ) 11.1% on 14, r²SCAN-D4 15.0% on 14, B2GP-PLYP-D3(BJ) 5.4% on 14, CCSD(T) 1.2% on 14.", "On 16 measured thresholds of dissociative ionisation (of halomethanes, three hydrides and three carbonyls), ωB97M-V is off by a mean of 0.25 eV (2.1%), which passes the limit of 3% that was set beforehand, as do its trends. It had no case like this one, so this counts as unchecked.", "Vertical affinities and the other thresholds have no check of their own."], "check_of_the_search": "120 of these molecules, of up to 25 atoms, were drawn at random and calculated again from other starts, with twice the search. Of 63 main-group ones, 59 kept their ionisation energies and adiabatic affinity within 0.05 eV (about 0.5% of an ionisation energy), and in 1 a value changed by over 0.2 eV or only one search found the ion. Of 57 with a transition metal, 54 kept their ionisation energies and adiabatic affinity within 0.05 eV (about 0.5% of an ionisation energy), and in none a value changed by over 0.2 eV or only one search found the ion.", "check_in_a_second_code": "Psi4 1.11 repeated ωB97M-V's single points for 56 small molecules drawn at random, from its own first guess and with no search for the electronic state. Of 99 adiabatic ionisation energies and affinities, 88 agree within 0.02 eV (about 0.2% of an ionisation energy, or 1% of an affinity), and 9 differ by over 0.1 eV. In 8 of those Psi4's total energies are the higher, as they would be if it stopped in a higher state. The median difference is 0.3 meV. ", "ionisation": {"vertical_ionisation_energy": {"eV": {"ωB97M-V": 9.31, "PBE0-D3(BJ)": 8.72, "r²SCAN-D4": 8.29, "B2GP-PLYP-D3(BJ)": 9.08}, "agreement": "They agree on its sign, and span 1.02 eV (11% of ωB97M-V's).", "of_which_eV": {"spin–orbit": 0.0}}, "adiabatic_ionisation_energy": {"the_ion_is": "rearranged", "eV": {"ωB97M-V": 7.27, "PBE0-D3(BJ)": 7.22, "r²SCAN-D4": 7.24, "B2GP-PLYP-D3(BJ)": 7.23}, "agreement": "They agree on its sign, and span 0.05 eV (1% of ωB97M-V's).", "of_which_eV": {"zero-point": 0.12, "spin–orbit": 0.0}}, "the_ion's_relaxation_from_the_neutral's_structure_in_ωB97M-V_eV": -2.16, "the_orbital_that_is_emptied_in_ωB97M-V": {"percent_on": {"O 2p": 54, "As 4p": 21, "H 1s": 13, "As 4s": 6}, "rms_radius_Å": 2.5, "without_that_electron_it_is_a": "doublet"}, "notes": ["Hf(OMe)4(AsH3)⁺ has 1 stretched or broken As–H bond (2.88 Å) and 1 new O–H contact at a bonding distance (0.97 Å).", "A spectrum is unlikely to show the adiabatic value, since that form is so unlike the neutral, and a barrier may lie between them.", "In the search's def2-SVP, the lowest form with the neutral's bonds is a doublet 0.9 eV higher, which may not be a minimum."]}, "attachment": {"adiabatic_electron_affinity": {"the_ion_is": "rearranged", "eV": {"ωB97M-V": 0.07, "PBE0-D3(BJ)": 0.14, "r²SCAN-D4": 0.26, "B2GP-PLYP-D3(BJ)": -0.02}, "agreement": "They leave its sign open, as one is within 0.05 eV of zero, and span 0.28 eV (400% of ωB97M-V's).", "of_which_eV": {"zero-point": 0.1, "spin–orbit": -0.04}}, "anion's_vertical_detachment_energy": {"the_ion_is": "rearranged", "eV": {"ωB97M-V": 2.64, "PBE0-D3(BJ)": 2.62, "r²SCAN-D4": 2.57, "B2GP-PLYP-D3(BJ)": 2.57}, "agreement": "They agree on its sign, and span 0.07 eV (3% of ωB97M-V's).", "of_which_eV": {"spin–orbit": 0.0}}, "the_extra_electron's_orbital_in_the_relaxed_anion_in_ωB97M-V": {"percent_on": {"As 4p": 56, "H 1s": 25, "Hf 5d": 9, "O 2p": 4}, "rms_radius_Å": 2.1, "without_that_electron_it_is_a": "singlet"}, "notes": ["At the neutral's structure, Hf(OMe)4(AsH3)⁻ isn't bound in these calculations, so no vertical affinity is given.", "Hf(OMe)4(AsH3)⁻ has 1 stretched or broken As–H bond (2.16 Å) and 1 new Hf–H contact at a bonding distance (2.03 Å).", "A spectrum is unlikely to show the adiabatic value, since that form is so unlike the neutral, and a barrier may lie between them.", "In the search's def2-SVP, the lowest form with the neutral's bonds is a doublet 0.5 eV higher, which may not be a minimum."]}, "breaking": {"a_threshold_is": "The least energy that an electron has to bring, for two parts at rest in their lowest forms. An ion can appear later than that, since no barrier or rate of breaking is calculated, and attachment happens only at the molecule's resonances, which aren't calculated either. A negative threshold means that the step gives out energy. To break a bond into neutrals or an ion pair, an electron usually has to excite the molecule first, which can take several eV more than the energy given. Only the breaks that are listed were calculated, and another, such as one within a ligand or the loss of H2 or HX, may need less.", "breaks": [{"parts": [{"species": "Hf(OMe)3(AsH3)", "name": "(arsine)trimethoxohafnium", "spins": {"Hf(OMe)3(AsH3)": "doublet", "Hf(OMe)3(AsH3)⁺": "singlet", "Hf(OMe)3(AsH3)⁻": "triplet"}, "in_ωB97M-V_eV": {"adiabatic ionisation energy": 4.5, "adiabatic electron affinity, to Hf(OMe)3(AsH3)⁻ (rearranged)": 0.65}, "notes": ["Hf(OMe)3(AsH3)⁻ has 2 stretched or broken As–H bonds (2.15, 3.25 Å) and 2 new Hf–H contacts at a bonding distance (1.90, 1.99 Å)."]}, {"species": "OCH3", "name": "methoxy radical", "spins": {"OCH3": "doublet", "OCH3⁺": "singlet", "OCH3⁻": "singlet"}, "in_ωB97M-V_eV": {"adiabatic ionisation energy, to OCH3⁺ (rearranged)": 7.17, "adiabatic electron affinity": 1.46}, "notes": ["OCH3⁺ has 1 stretched or broken C–H bond (1.89 Å) and 1 new O–H contact at a bonding distance (0.98 Å).", "In the search's def2-SVP, the lowest form with the neutral's bonds is a triplet 3.5 eV higher, which may not be a minimum."]}], "thresholds": [{"bond dissociation energy at 0 K": "Hf(OMe)4(AsH3) → Hf(OMe)3(AsH3) + OCH3", "eV": {"ωB97M-V": 5.08, "PBE0-D3(BJ)": 4.79, "r²SCAN-D4": 4.78, "B2GP-PLYP-D3(BJ)": 5.13}, "agreement": "They agree on its sign, and span 0.35 eV (7% of ωB97M-V's).", "of_which_eV": {"zero-point": -0.14, "spin–orbit": 0.03}}, {"dissociative ionisation": "e⁻ + Hf(OMe)4(AsH3) → Hf(OMe)3(AsH3)⁺ + OCH3 + 2 e⁻", "eV": {"ωB97M-V": 9.58, "PBE0-D3(BJ)": 9.38, "r²SCAN-D4": 9.41, "B2GP-PLYP-D3(BJ)": 9.56}, "agreement": "They agree on its sign, and span 0.20 eV (2% of ωB97M-V's).", "of_which_eV": {"zero-point": -0.06, "spin–orbit": 0.02}, "dissociation_energy_of_Hf(OMe)4(AsH3)⁺_into_these_in_ωB97M-V_eV": 2.31}, {"dissociative ionisation": "e⁻ + Hf(OMe)4(AsH3) → Hf(OMe)3(AsH3) + OCH3⁺ (rearranged) + 2 e⁻", "eV": {"ωB97M-V": 12.26, "PBE0-D3(BJ)": 12.15, "r²SCAN-D4": 12.22, "B2GP-PLYP-D3(BJ)": 12.31}, "agreement": "They agree on its sign, and span 0.16 eV (1% of ωB97M-V's).", "of_which_eV": {"zero-point": -0.03, "spin–orbit": 0.03}, "dissociation_energy_of_Hf(OMe)4(AsH3)⁺_into_these_in_ωB97M-V_eV": 4.99}, {"dissociative attachment": "e⁻ + Hf(OMe)4(AsH3) → Hf(OMe)3(AsH3)⁻ (rearranged) + OCH3", "eV": {"ωB97M-V": 4.43, "PBE0-D3(BJ)": 4.27, "r²SCAN-D4": 4.15, "B2GP-PLYP-D3(BJ)": 4.65}, "agreement": "They agree on its sign, and span 0.50 eV (11% of ωB97M-V's).", "of_which_eV": {"zero-point": -0.29, "spin–orbit": 0.04}, "dissociation_energy_of_Hf(OMe)4(AsH3)⁻_into_these_in_ωB97M-V_eV": 4.51}, {"dissociative attachment": "e⁻ + Hf(OMe)4(AsH3) → Hf(OMe)3(AsH3) + OCH3⁻", "eV": {"ωB97M-V": 3.62, "PBE0-D3(BJ)": 3.41, "r²SCAN-D4": 3.39, "B2GP-PLYP-D3(BJ)": 3.63}, "agreement": "They agree on its sign, and span 0.24 eV (7% of ωB97M-V's).", "of_which_eV": {"zero-point": -0.17, "spin–orbit": 0.03}, "dissociation_energy_of_Hf(OMe)4(AsH3)⁻_into_these_in_ωB97M-V_eV": 3.69}, {"ion pair": "e⁻ + Hf(OMe)4(AsH3) → Hf(OMe)3(AsH3)⁺ + OCH3⁻ + e⁻", "eV": {"ωB97M-V": 8.12, "PBE0-D3(BJ)": 8.01, "r²SCAN-D4": 8.02, "B2GP-PLYP-D3(BJ)": 8.06}, "agreement": "They agree on its sign, and span 0.11 eV (1% of ωB97M-V's).", "of_which_eV": {"zero-point": -0.09, "spin–orbit": 0.02}}]}, {"parts": [{"species": "Hf(OMe)4", "name": "tetramethoxohafnium", "spins": {"Hf(OMe)4": "singlet", "Hf(OMe)4⁺": "doublet", "Hf(OMe)4⁻": "doublet"}, "in_ωB97M-V_eV": {"adiabatic ionisation energy": 9.12, "adiabatic electron affinity": -0.78}}, {"species": "AsH3", "name": "arsine", "spins": {"AsH3": "singlet", "AsH3⁺": "doublet"}, "in_ωB97M-V_eV": {"adiabatic ionisation energy": 9.71}, "notes": ["No form of AsH3⁻ was found that holds its electron and lies less than 1 eV above AsH3, in ωB97X-D3(BJ) and without zero-point energy."]}], "thresholds": [{"bond dissociation energy at 0 K": "Hf(OMe)4(AsH3) → Hf(OMe)4 + AsH3", "eV": {"ωB97M-V": 0.06, "PBE0-D3(BJ)": 0.08, "r²SCAN-D4": 0.07, "B2GP-PLYP-D3(BJ)": 0.17}, "agreement": "They agree on its sign, and span 0.11 eV (183% of ωB97M-V's).", "of_which_eV": {"zero-point": -0.04, "spin–orbit": -0.01}}, {"dissociative ionisation": "e⁻ + Hf(OMe)4(AsH3) → Hf(OMe)4⁺ + AsH3 + 2 e⁻", "eV": {"ωB97M-V": 9.19, "PBE0-D3(BJ)": 9.02, "r²SCAN-D4": 8.82, "B2GP-PLYP-D3(BJ)": 9.34}, "agreement": "They agree on its sign, and span 0.52 eV (6% of ωB97M-V's).", "of_which_eV": {"zero-point": -0.09, "spin–orbit": 0.01}, "dissociation_energy_of_Hf(OMe)4(AsH3)⁺_into_these_in_ωB97M-V_eV": 1.91}, {"dissociative ionisation": "e⁻ + Hf(OMe)4(AsH3) → Hf(OMe)4 + AsH3⁺ + 2 e⁻", "eV": {"ωB97M-V": 9.78, "PBE0-D3(BJ)": 9.77, "r²SCAN-D4": 9.79, "B2GP-PLYP-D3(BJ)": 9.81}, "agreement": "They agree on its sign, and span 0.04 eV (0% of ωB97M-V's).", "of_which_eV": {"zero-point": -0.05, "spin–orbit": -0.01}, "dissociation_energy_of_Hf(OMe)4(AsH3)⁺_into_these_in_ωB97M-V_eV": 2.5}, {"dissociative attachment": "e⁻ + Hf(OMe)4(AsH3) → Hf(OMe)4⁻ + AsH3", "eV": {"ωB97M-V": 0.84, "PBE0-D3(BJ)": 0.78, "r²SCAN-D4": 0.68, "B2GP-PLYP-D3(BJ)": 0.99}, "agreement": "They agree on its sign, and span 0.31 eV (37% of ωB97M-V's).", "of_which_eV": {"zero-point": -0.11, "spin–orbit": 0.06}, "dissociation_energy_of_Hf(OMe)4(AsH3)⁻_into_these_in_ωB97M-V_eV": 0.91}, {"ion pair": "e⁻ + Hf(OMe)4(AsH3) → Hf(OMe)4⁻ + AsH3⁺ + e⁻", "eV": {"ωB97M-V": 10.55, "PBE0-D3(BJ)": 10.48, "r²SCAN-D4": 10.4, "B2GP-PLYP-D3(BJ)": 10.64}, "agreement": "They agree on its sign, and span 0.24 eV (2% of ωB97M-V's).", "of_which_eV": {"zero-point": -0.12, "spin–orbit": 0.06}}]}], "notes": ["In ωB97M-V the lowest dissociative ionisation here is e⁻ + Hf(OMe)4(AsH3) → Hf(OMe)4⁺ + AsH3 + 2 e⁻, at 9.19 eV. It's the lowest in the other methods too.", "In ωB97M-V the lowest dissociative attachment here is e⁻ + Hf(OMe)4(AsH3) → Hf(OMe)4⁻ + AsH3, at 0.84 eV. It's the lowest in the other methods too."]}, "structures": [{"species": "Hf(OMe)4(AsH3)", "spin": "singlet", "in_ωB97X-D3(BJ)": {"parts": [{"part": "Hf", "count": 1, "Hirshfeld_charge_e": 0.77}, {"part": "OMe", "count": 2, "distances_Å": {"Hf–O": 1.949}, "Hirshfeld_charge_e": -0.24}, {"part": "OMe", "count": 1, "distances_Å": {"Hf–O": 1.933}, "Hirshfeld_charge_e": -0.22}, {"part": "OMe", "count": 1, "distances_Å": {"Hf–O": 1.976}, "Hirshfeld_charge_e": -0.24}, {"part": "AsH3", "count": 1, "distances_Å": {"Hf–As": 2.996}, "Hirshfeld_charge_e": 0.16}], "angles_degrees": {"As–Hf–O": [70, 80, 171], "O–Hf–O": [101, 104, 114, 115, 116]}, "zero_point_energy_eV": 5.17, "atoms_Å": "Hf 0.000 0.000 0.000; C 2.000 -0.258 2.615; O 1.208 0.089 1.527; H 1.950 -1.345 2.821; H 3.059 0.001 2.434; H 1.672 0.271 3.529; C -3.049 -0.987 0.788; O -1.870 -0.348 0.422; H -3.522 -0.483 1.651; H -3.775 -0.989 -0.045; H -2.865 -2.041 1.076; C -0.117 3.156 -0.978; O 0.004 1.793 -0.723; H 0.212 3.392 -2.006; H -1.166 3.488 -0.872; H 0.502 3.746 -0.278; C 1.142 -0.815 -2.852; O 0.696 -1.023 -1.540; H 0.524 -1.387 -3.569; H 1.094 0.252 -3.135; H 2.189 -1.152 -2.965; As 0.171 -2.912 0.683; H -0.159 -3.720 1.922; H -0.551 -3.820 -0.283; H 1.538 -3.514 0.471"}}, {"species": "Hf(OMe)4(AsH3)⁺", "spin": "doublet", "⟨S²⟩_in_ωB97M-V": 0.75, "starts_relaxed": {"by the learned potential": 35, "by DFT": 3}, "in_ωB97X-D3(BJ)": {"parts": [{"part": "Hf", "count": 1, "Hirshfeld_charge_e": 0.83, "Hirshfeld_spin": 0.05}, {"part": "OMe", "count": 1, "distances_Å": {"Hf–O": 2.228}, "Hirshfeld_charge_e": 0.12, "Hirshfeld_spin": 0.0}, {"part": "OMe", "count": 3, "distances_Å": {"Hf–O": 1.902}, "Hirshfeld_charge_e": -0.13, "Hirshfeld_spin": 0.03}, {"part": "AsH3", "count": 1, "distances_Å": {"Hf–As": 2.976}, "Hirshfeld_charge_e": 0.46, "Hirshfeld_spin": 0.89}], "angles_degrees": {"As–Hf–O": [76, 79, 166], "O–Hf–O": [90, 108, 114, 117]}, "zero_point_energy_eV": 5.291, "atoms_Å": "Hf 0.000 0.000 0.000; C 0.936 -0.576 -3.154; O 1.092 0.206 -1.932; H 1.881 -1.089 -3.377; H 0.144 -1.304 -2.952; H 0.645 0.092 -3.975; C 1.510 -1.259 2.650; O 0.994 -0.676 1.474; H 1.456 -2.357 2.583; H 2.564 -0.964 2.782; H 0.933 -0.924 3.526; C -1.908 -2.490 -1.008; O -1.018 -1.431 -0.733; H -2.949 -2.151 -0.892; H -1.765 -2.843 -2.043; H -1.723 -3.330 -0.321; C -2.198 2.273 0.948; O -1.200 1.400 0.468; H -1.905 3.317 0.756; H -2.335 2.134 2.031; H -3.153 2.073 0.436; As 1.897 2.240 0.496; H 1.354 3.589 0.884; H 1.779 0.879 -2.038; H 2.915 2.106 1.596"}}, {"species": "Hf(OMe)4(AsH3)⁻", "spin": "doublet", "⟨S²⟩_in_ωB97M-V": 0.75, "starts_relaxed": {"by the learned potential": 35, "by DFT": 4}, "in_ωB97X-D3(BJ)": {"parts": [{"part": "Hf", "count": 1, "Hirshfeld_charge_e": 0.64, "Hirshfeld_spin": 0.15}, {"part": "OMe", "count": 3, "distances_Å": {"Hf–O": 2.0}, "Hirshfeld_charge_e": -0.34, "Hirshfeld_spin": 0.01}, {"part": "OMe", "count": 1, "distances_Å": {"Hf–O": 2.019}, "Hirshfeld_charge_e": -0.35, "Hirshfeld_spin": 0.02}, {"part": "AsH3", "count": 1, "distances_Å": {"Hf–As": 2.9}, "Hirshfeld_charge_e": -0.26, "Hirshfeld_spin": 0.79}], "angles_degrees": {"As–Hf–O": [82, 83, 91, 159], "O–Hf–O": [93, 94, 97, 99, 109, 161]}, "zero_point_energy_eV": 5.07, "atoms_Å": "Hf 0.000 0.000 0.000; C 2.455 0.259 -2.128; O 1.439 -0.272 -1.361; H 3.424 -0.242 -1.920; H 2.253 0.139 -3.215; H 2.598 1.343 -1.939; C 0.592 -1.104 2.859; O 0.940 -0.892 1.531; H 0.324 -2.166 3.043; H 1.438 -0.861 3.537; H -0.275 -0.486 3.168; C -2.754 -1.167 -0.881; O -1.372 -1.247 -0.755; H -3.213 -0.606 -0.041; H -3.047 -0.653 -1.820; H -3.209 -2.179 -0.901; C -1.752 2.108 1.749; O -1.353 0.909 1.193; H -2.749 2.424 1.372; H -1.041 2.930 1.522; H -1.832 2.037 2.855; As -0.812 2.109 -1.817; H -1.148 3.383 -1.063; H 0.598 1.932 -0.196; H 0.403 2.705 -2.505"}}], "run_times": ["ωB97X-D3(BJ) relaxations of a neutral species, with its vibrations, and its single points in four functionals and with spin–orbit coupling, and its ions at that structure, its Hartree–Fock orbitals and its dipole in small fields, in PySCF, 3 runs (20 to 25 atoms): 1,127 to 2,205 s each on 16 vCPUs (AMD EPYC).", "search over the ions' shapes, conformers and spins, with the learned potential OrbMol-v2, 5 runs (4 to 25 atoms): 11 to 218 s each on 4 vCPUs (AMD EPYC).", "ωB97X-D3(BJ) relaxations of a cation, with its vibrations, and its single points in four functionals and with spin–orbit coupling, in PySCF, 3 runs (20 to 25 atoms): 887 to 2,521 s each on 16 vCPUs (AMD EPYC).", "ωB97X-D3(BJ) relaxations of an anion, with its vibrations, and its single points in four functionals and with spin–orbit coupling, in PySCF, 3 runs (20 to 25 atoms): 2,236 to 3,261 s each on 16 vCPUs (AMD EPYC, Intel Xeon).", "search over shapes, conformers and spins, with the learned potential OrbMol-v2 (20 atoms): 114 s on 4 vCPUs (AMD EPYC).", "ωB97X-D3(BJ) relaxations of a neutral species, with its vibrations, and its single points in four functionals and with spin–orbit coupling, and its ions at that structure, its Hartree–Fock orbitals and its dipole in small fields, in PySCF, 2 runs (4 to 5 atoms): 45 to 64 s each on 4 vCPUs (AMD EPYC).", "ωB97X-D3(BJ) relaxations of a cation, with its vibrations, and its single points in four functionals and with spin–orbit coupling, in PySCF, 2 runs (4 to 5 atoms): 67 to 71 s each on 4 vCPUs (AMD EPYC).", "ωB97X-D3(BJ) relaxations of an anion, with its vibrations, and its single points in four functionals and with spin–orbit coupling, in PySCF (5 atoms): 70 s on 4 vCPUs (AMD EPYC).", "ωB97X-D3(BJ) relaxations of an anion, in PySCF (4 atoms): 55 s on 4 vCPUs (AMD EPYC)."]}